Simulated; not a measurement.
{"material": "amorphous Si₇₃La₂₇ oxide", "nominal_atomic_percent": {"La": 9.42, "O": 65.1, "Si": 25.48}, "how_its_cells_were_made": "The learned potential PET-MAD-S 1.6 cooled 6 melts of about 102 atoms (starting temperature 3300 to 4100 K) at 73 to 90 K/ps, with its pressure corrected to DFT's, to 45% of their starting temperature, and then to 300 K in a few ps. VASP, in r²SCAN+rVV10 without spin, then relaxed each glass's atoms and volume at 0 K. Springs kept the hot anions from pairing. So fast a quench leaves more disorder than a real glass has, and the composition may really crystallise or unmix.", "cell": "Number 2 of 6. One cell's values scatter about the glass's.", "atoms_in_the_cell": {"La": 10, "O": 67, "Si": 26}, "structure": {"method": "A learned potential's quench, last relaxed in r²SCAN+rVV10 by our DFT code.", "cubic_cell_side_angstrom": 11.22, "positions_angstrom": {"La": [[4.28, 0.48, 8.87], [1.7, 9.0, 7.78], [11.16, 5.0, 11.03], [4.33, 8.06, 3.34], [1.29, 10.37, 3.46], [4.51, 1.64, 4.44], [0.06, 1.18, 9.8], [6.69, 7.31, 7.32], [7.83, 9.96, 9.77], [3.5, 2.15, 1.06]], "O": [[0.4, 3.8, 4.6], [1.35, 1.39, 5.12], [4.85, 2.55, 6.66], [1.75, 8.18, 3.18], [7.51, 2.66, 4.12], [8.3, 8.37, 2.97], [5.68, 6.31, 3.32], [6.93, 4.35, 6.01], [2.44, 9.89, 9.79], [6.93, 7.86, 0.64], [1.76, 0.63, 7.81], [10.3, 10.13, 3.28], [8.04, 0.93, 6.45], [5.08, 4.1, 10.84], [10.71, 7.67, 7.62], [3.61, 0.33, 2.5], [3.2, 4.74, 8.57], [2.25, 4.69, 6.19], [8.52, 2.17, 1.82], [11.0, 7.52, 10.17], [8.07, 10.13, 4.82], [10.63, 1.19, 7.0], [4.7, 0.18, 0.1], [6.65, 0.95, 9.15], [4.56, 6.69, 0.03], [0.9, 3.5, 9.38], [6.15, 3.99, 8.4], [4.78, 5.38, 6.72], [8.67, 5.08, 4.09], [3.53, 10.06, 4.75], [9.9, 5.49, 9.2], [10.73, 6.57, 3.2], [0.77, 10.28, 5.96], [3.21, 9.5, 1.12], [9.32, 8.77, 0.56], [10.49, 10.04, 9.77], [4.09, 4.8, 1.86], [5.82, 1.72, 2.34], [3.2, 2.31, 9.8], [10.17, 4.22, 2.12], [8.81, 6.26, 1.54], [5.77, 11.02, 5.79], [8.53, 7.84, 9.1], [8.64, 6.53, 6.54], [6.68, 4.16, 2.14], [4.88, 3.82, 4.11], [3.96, 9.92, 7.38], [8.89, 0.84, 10.39], [7.41, 9.72, 7.4], [7.5, 3.22, 10.46], [9.94, 8.32, 5.13], [2.8, 7.08, 7.28], [10.96, 1.85, 3.01], [5.35, 8.38, 5.62], [2.33, 2.58, 3.09], [1.23, 6.29, 1.27], [2.62, 4.57, 10.99], [1.91, 5.8, 3.86], [5.52, 9.67, 2.23], [5.87, 8.31, 9.51], [8.88, 2.42, 8.41], [6.76, 5.88, 10.07], [9.29, 3.21, 5.92], [0.73, 9.31, 0.65], [1.71, 0.46, 0.35], [0.01, 6.07, 5.76], [10.82, 2.56, 0.42]], "Si": [[5.37, 4.8, 2.96], [7.37, 10.72, 6.14], [9.2, 1.95, 6.9], [5.6, 3.94, 6.86], [10.07, 7.11, 6.17], [4.61, 9.78, 5.91], [2.07, 10.11, 0.11], [2.47, 3.71, 9.54], [6.02, 7.22, 10.66], [8.32, 7.82, 1.47], [4.05, 5.18, 0.31], [1.14, 5.13, 5.12], [7.9, 1.86, 9.62], [4.46, 10.57, 1.48], [9.54, 5.54, 2.82], [10.71, 8.94, 10.92], [0.98, 2.47, 3.92], [10.08, 2.59, 1.84], [1.1, 6.75, 2.78], [7.11, 2.63, 2.52], [0.85, 0.58, 6.48], [8.11, 3.87, 5.03], [6.42, 4.3, 9.94], [9.91, 7.05, 8.95], [9.19, 9.27, 4.03], [3.21, 5.56, 7.16]]}}, "density": {"method": "The volume that VASP's r²SCAN+rVV10 gave after the learned potential's quench.", "known_error": "It was 4% from the measured density (root mean square) in 45 oxide glasses and dense films.", "g_per_cm3": 3.75}, "thermal_conductivity": {"method": "Calculated by the harmonic theory of Allen and Feldman, in r²SCAN+rVV10 without spin, by our plane-wave PAW DFT code. That relaxed the cell's atoms again at its volume, to 0.003 eV/Å, and found its force constants by perturbation theory, at 500 eV and Γ. They were interpolated to 4×4×4 wavevectors, with the long-ranged forces of the Born charges. A mode's diffusivity sums its couplings to the others by the heat flux, and we gave that sum's delta function a Gaussian's standard deviation of 1.3 meV, which is four spacings of the lower half of the modes. The modes have Bose–Einstein statistics, and the structure is frozen at every temperature. Anharmonicity, the long free paths of sound waves, any electrons' heat and a film's interfaces are left out.", "known_error": "It usually reads low, and it failed its check on films. For about 55 bulk oxide glasses at room temperature, it gave a median 0.8 of the measured value, and 0.65 to 1.1 for eight in ten. About a quarter of those were measured as diffusivities, which we multiplied by our own heat capacities. For 19 oxide and nitride films the median was 0.8 too, but that range was 0.5 to 1.6, and it predicted the changes between one laboratory's films no better than assuming none. In–Zn and In–Ga–Zn oxides read 0.45 to 0.75, and no oxide of Hf or Zr could be checked. Other temperatures are nearly unchecked, and the cold values can be much lower still, as Si₃N₄'s was at 100 K.", "at_300_k_w_per_m_k": 0.706, "along_x_y_and_z_at_300_k_w_per_m_k": [0.692, 0.636, 0.791], "by_temperature_w_per_m_k": {"100 K": 0.384, "150 K": 0.51, "200 K": 0.597, "250 K": 0.659, "300 K": 0.706, "400 K": 0.771, "500 K": 0.812, "600 K": 0.839}}, "dielectric_response": {"method": "Perturbation theory in r²SCAN+rVV10 by our DFT code, on a shifted 2×2×2 mesh, with the ions' part from the harmonic modes at Γ. One soft mode can dominate that part in a cell.", "known_error": "These weren't themselves checked against measurements. In 356 oxide cells both constants were a median 2% above those of a method in VASP, whose static constant erred by about 25% against measured oxides. That one was 1.6 to 1.8 times too high for five of nine films with much La or Zr, and only 0.4 to 0.6 of the four highest measured constants, those of Nb₂O₅, SrTa₂O₆, LaLuO₃ and a bismuth borate.", "electronic_dielectric_constant": 2.85, "static_dielectric_constant": 9.76, "mean_born_charges_e": {"La": 3.93, "O": -1.86, "Si": 3.29}}, "run_times": ["r²SCAN+rVV10 relaxation, perturbation theory with a field and Allen–Feldman sums in our DFT code (103 atoms): 352 s on 16 vCPUs (AMD EPYC)."]}